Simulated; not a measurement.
{"formula": "AgScMo2O8", "space_group": "P-3m1", "property": "Seebeck coefficient against doping and temperature", "of": {"carriers": "electrons"}, "method": {"name": "Boltzmann equation at a constant relaxation time, on HSE06's bands with spin–orbit coupling, as our own script fitted them to its levels and r²SCAN's", "program": "The DFT code and BoltzTraP2 26.3.1", "known_error": "In our only tests with gaps over 1 eV in r²SCAN, on three oxides and TiCoSb, whose gaps reach 2.2 eV, it fell short of all 14 measured coefficients, typically by a third."}, "notes": ["BoltzTraP2 interpolated the bands from 130 k-points that symmetry leaves distinct, and misses further points near the edges by about 1 meV.", "Each mass is that of one parabolic band with as many electrons and the same conductivity or Seebeck coefficient.", "The values without an axis are for grains of all orientations side by side.", "While one sign of carrier conducts, the coefficient depends on how the relaxation time changes with energy, and not on its length. The second set of values has scattering in proportion to the density of states, which in doped crystals missed measurements by more, nearly always falling short, and sometimes had the wrong sign.", "Doping only moves the Fermi level in the static crystal's bands, which is crude at 10²¹ per cm³. Phonon drag and polarons are left out, and whether the crystal can be so doped or so heated isn't calculated.", "The remaining notes are on the crystal's structure and ground state.", "r²SCAN puts Cu's and Ag's filled d levels too high, so such a compound's gap is typically 0.8 to 1.5 eV too narrow, and can close."], "caution": "Some of these results are doubtful; see the notes after them.", "values": {"net_doping_per_cm3": [1e+18, 1e+19, 1e+20, 1e+21], "seebeck_coefficient_microvolt_per_K": {"300 K": [-712, -514, -319, -143], "600 K": [-792, -594, -396, -201], "900 K": [-822, -623, -425, -226]}, "seebeck_coefficient_with_scattering_by_density_of_states_microvolt_per_K": {"300 K": [-638, -441, -253, -106], "600 K": [-748, -550, -354, -170], "900 K": [-796, -597, -400, -206]}, "seebeck_coefficient_by_axis_microvolt_per_K": {"a": {"300 K": [-709, -511, -316, -139], "600 K": [-789, -591, -393, -198], "900 K": [-819, -621, -422, -224]}, "c": {"300 K": [-804, -606, -408, -206], "600 K": [-841, -642, -443, -236], "900 K": [-851, -652, -453, -249]}}, "conductivity_over_relaxation_time_1e18_per_ohm_m_s": {"300 K": [0.011, 0.11, 1.1, 11], "600 K": [0.011, 0.11, 1.1, 10], "900 K": [0.0096, 0.096, 0.96, 9.3]}, "conductivity_over_relaxation_time_by_axis_1e18_per_ohm_m_s": {"a": {"300 K": [0.017, 0.17, 1.6, 16], "600 K": [0.015, 0.15, 1.5, 15], "900 K": [0.013, 0.13, 1.3, 13]}, "c": {"300 K": [0.0011, 0.011, 0.12, 1.7], "600 K": [0.0019, 0.019, 0.19, 2.2], "900 K": [0.0021, 0.021, 0.21, 2.1]}}, "fermi_level_above_the_conduction_band_bottom_eV": {"300 K": [-0.14, -0.08, -0.02, 0.06], "600 K": [-0.35, -0.23, -0.11, 0.03], "900 K": [-0.57, -0.39, -0.21, -0.02]}, "conductivity_mass_in_electron_masses": {"300 K": [2.5, 2.5, 2.5, 2.5], "600 K": [2.6, 2.6, 2.6, 2.7], "900 K": [2.9, 2.9, 2.9, 3.0]}, "seebeck_mass_in_electron_masses": {"300 K": [5.4, 5.4, 5.5, 5.7], "600 K": [5.1, 5.1, 5.0, 4.8], "900 K": [4.2, 4.2, 4.2, 4.0]}, "highest_power_factor_over_relaxation_time_1e10_W_per_m_K2_s": {"300 K": 23, "600 K": 42, "900 K": 47}, "doping_at_that_power_factor_per_cm3": {"300 K": 1e+21, "600 K": 1e+21, "900 K": 1e+21}, "seebeck_coefficient_at_that_power_factor_microvolt_per_K": {"300 K": -143, "600 K": -201, "900 K": -226}, "gap_of_these_bands_eV": 4.37}, "structure": {"cell": {"a": 5.808, "c": 6.399}, "sites": [["Ag", "1a", 0, 0, 0], ["Sc", "1b", 0, 0, 0.5], ["Mo", "2d", "1/3", "2/3", 0.2128], ["O", "2d", "1/3", "2/3", 0.9452], ["O", "6i", 0.1648, 0.8352, 0.3014]], "relaxed_in": "r²SCAN", "starting_structure": "a calculated one from the Alexandria database"}, "ground_state": {"method": "r²SCAN", "program": "dft", "energy_above_hull_meV_per_atom": 24, "magnetic_order": "none"}, "notes_on_the_results": {"notes": ["The bands are r²SCAN's, corrected by a fit to HSE06's own levels at 45 k-points. Near the edges the fit misses a point that is left out of it by about 1 meV, on average.", "The bands have a gap of 4.37 eV, against a gap of 3.12 eV in r²SCAN with spin–orbit coupling.", "Within 0.3 eV of their bottom, the conduction bands have minima at Γ (one valley) and at Γ (one valley, 0.04 eV higher).", "The highest power factor is sought among the dopings of 10¹⁷ to 10²¹ per cm³ that give the coefficient the carriers' own sign, and leave the Fermi level within 0.5 eV of the gap. At 300, 600 and 900 K it is still rising at one of those limits."]}, "run_times": {"this_property": ["r²SCAN+SOC single point with band energies, 4 runs (12 atoms, 4×4×4 k-mesh): from 6 s (bands at 6 k-points) to 32 s (bands at 122 k-points) on 16 vCPUs (AMD EPYC), summing to 58 s.", "Gaussian-process model of a hybrid's correction to the bands, 3 runs: 1 to 2 s each on 4 vCPUs (AMD EPYC), summing to 4 s.", "HSE06+SOC single point with band energies, 2 runs (12 atoms, 18 k-points, light settings): 1.8 min (bands at 17 k-points) and 2.0 min (bands at 22 k-points) on 16 vCPUs (AMD EPYC).", "BoltzTraP2, band interpolation and Boltzmann transport (12 atoms, 13 bands, 130 irreducible k-points): 5 s on 4 vCPUs (AMD EPYC).", "BoltzTraP2, band interpolation and search for valleys (12 atoms, 13 bands, 130 irreducible k-points): 3 s on 4 vCPUs (AMD EPYC).", "Together these used 77 vCPU-minutes."]}}